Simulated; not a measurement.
{"formula": "C14H10N2O6V", "space_group": "P-1", "property": "electric field gradients and quadrupole couplings", "method": {"name": "r²SCAN+rVV10", "program": "dft", "known_error": "In our tests on 74 crystals, none a known magnet or with a U, 83 quadrupole couplings lay typically 10% from the measured ones, but small ones can be far off, and in four salts with nearly degenerate d orbitals Fe's Mössbauer splittings were mostly 1.6 to 3 times too large."}, "notes": ["The gradients are for atoms at rest. Vzz is the tensor's principal value of largest size. A coupling is the size of eQVzz/h, for the isotope's tabulated quadrupole moment Q (Stone, IAEA, INDC(NDS)-0833, 2021). A site's number counts its element's sites in the structure's order.", "The gradients are those of the magnetic state, whose order, uneven filling of the orbitals or slight distortion can give a site a gradient or an asymmetry that the structure's symmetry forbids. Where it makes a site's atoms differ, the largest is given. An NQR line leaves out the hyperfine field of that order, which would split it.", "Our tests had no ²H, and no ¹⁴N in a molecule. Where water or a CH₃, NH₃ or NH₄ group turns, a measured coupling is an average, and can be far smaller.", "The remaining notes are on the crystal's structure and ground state.", "Without a U, the gap in r²SCAN+rVV10 of a compound with moments on an open d shell can be several times too narrow.", "r²SCAN+rVV10 can choose the wrong magnetic order, or give one to a crystal that really has none."], "caution": "Some of these results are doubtful; see the notes after them.", "values": {"sites": {"N1": {"Vzz_1e21_V_per_m2": -7.46, "asymmetry": 0.12, "isotope": "14N", "quadrupole_coupling_size_MHz": 3.69, "highest_NQR_line_MHz": 2.87}, "N2": {"Vzz_1e21_V_per_m2": -5.59, "asymmetry": 0.07, "isotope": "14N", "quadrupole_coupling_size_MHz": 2.76, "highest_NQR_line_MHz": 2.12}, "H1": {"Vzz_1e21_V_per_m2": 2.76, "asymmetry": 0.03, "isotope": "2H", "quadrupole_coupling_size_MHz": 0.191, "highest_NQR_line_MHz": 0.145}, "H2": {"Vzz_1e21_V_per_m2": 2.73, "asymmetry": 0.05, "isotope": "2H", "quadrupole_coupling_size_MHz": 0.189, "highest_NQR_line_MHz": 0.144}, "H3": {"Vzz_1e21_V_per_m2": 3.14, "asymmetry": 0.14, "isotope": "2H", "quadrupole_coupling_size_MHz": 0.217, "highest_NQR_line_MHz": 0.171}, "H4": {"Vzz_1e21_V_per_m2": 2.81, "asymmetry": 0.07, "isotope": "2H", "quadrupole_coupling_size_MHz": 0.194, "highest_NQR_line_MHz": 0.149}, "H5": {"Vzz_1e21_V_per_m2": 2.83, "asymmetry": 0.05, "isotope": "2H", "quadrupole_coupling_size_MHz": 0.196, "highest_NQR_line_MHz": 0.149}, "H6": {"Vzz_1e21_V_per_m2": 2.84, "asymmetry": 0.15, "isotope": "2H", "quadrupole_coupling_size_MHz": 0.196, "highest_NQR_line_MHz": 0.154}, "H7": {"Vzz_1e21_V_per_m2": 2.75, "asymmetry": 0.07, "isotope": "2H", "quadrupole_coupling_size_MHz": 0.19, "highest_NQR_line_MHz": 0.146}, "H8": {"Vzz_1e21_V_per_m2": 2.82, "asymmetry": 0.06, "isotope": "2H", "quadrupole_coupling_size_MHz": 0.195, "highest_NQR_line_MHz": 0.149}, "H9": {"Vzz_1e21_V_per_m2": 2.9, "asymmetry": 0.06, "isotope": "2H", "quadrupole_coupling_size_MHz": 0.201, "highest_NQR_line_MHz": 0.154}, "H10": {"Vzz_1e21_V_per_m2": 2.89, "asymmetry": 0.05, "isotope": "2H", "quadrupole_coupling_size_MHz": 0.2, "highest_NQR_line_MHz": 0.152}, "V": {"Vzz_1e21_V_per_m2": -1.42, "asymmetry": 0.4, "Vzz_axis": "at 80° to its shortest bond (to O)", "isotope": "51V", "quadrupole_coupling_size_MHz": 1.79, "highest_NQR_line_MHz": 0.377}, "C1": {"Vzz_1e21_V_per_m2": 2.95, "asymmetry": 0.14}, "C2": {"Vzz_1e21_V_per_m2": 2.21, "asymmetry": 0.96}, "C3": {"Vzz_1e21_V_per_m2": 4.14, "asymmetry": 0.15}, "C4": {"Vzz_1e21_V_per_m2": 3.0, "asymmetry": 0.67}, "C5": {"Vzz_1e21_V_per_m2": 3.24, "asymmetry": 0.39}, "C6": {"Vzz_1e21_V_per_m2": -2.31, "asymmetry": 0.76}, "C7": {"Vzz_1e21_V_per_m2": 3.12, "asymmetry": 0.14}, "C8": {"Vzz_1e21_V_per_m2": 2.9, "asymmetry": 0.41}, "C9": {"Vzz_1e21_V_per_m2": 3.39, "asymmetry": 0.88}, "C10": {"Vzz_1e21_V_per_m2": 2.81, "asymmetry": 0.14}, "C11": {"Vzz_1e21_V_per_m2": 3.46, "asymmetry": 0.65}, "C12": {"Vzz_1e21_V_per_m2": 3.62, "asymmetry": 0.39}, "C13": {"Vzz_1e21_V_per_m2": 3.1, "asymmetry": 0.11}, "C14": {"Vzz_1e21_V_per_m2": 3.72, "asymmetry": 0.19}, "O1": {"Vzz_1e21_V_per_m2": -4.24, "asymmetry": 0.19, "isotope": "17O", "quadrupole_coupling_size_MHz": 2.62, "highest_NQR_line_MHz": 0.781}, "O2": {"Vzz_1e21_V_per_m2": -12.8, "asymmetry": 0.6, "isotope": "17O", "quadrupole_coupling_size_MHz": 7.95, "highest_NQR_line_MHz": 2.25}, "O3": {"Vzz_1e21_V_per_m2": 10.3, "asymmetry": 0.65, "isotope": "17O", "quadrupole_coupling_size_MHz": 6.37, "highest_NQR_line_MHz": 1.79}, "O4": {"Vzz_1e21_V_per_m2": 9.66, "asymmetry": 0.98, "isotope": "17O", "quadrupole_coupling_size_MHz": 5.98, "highest_NQR_line_MHz": 1.59}, "O5": {"Vzz_1e21_V_per_m2": -13.5, "asymmetry": 0.22, "isotope": "17O", "quadrupole_coupling_size_MHz": 8.34, "highest_NQR_line_MHz": 2.48}, "O6": {"Vzz_1e21_V_per_m2": -14.7, "asymmetry": 0.06, "isotope": "17O", "quadrupole_coupling_size_MHz": 9.1, "highest_NQR_line_MHz": 2.73}}}, "structure": {"cell": {"a": 7.525, "b": 9.655, "c": 9.609, "alpha": 90.54, "beta": 73.84, "gamma": 82.01}, "sites": [["N", "2i", 0.0514, 0.1556, 0.1876], ["N", "2i", 0.1778, 0.6825, 0.5914], ["H", "2i", 0.0923, 0.7504, 0.1762], ["H", "2i", 0.1588, 0.229, 0.5823], ["H", "2i", 0.1906, 0.5335, 0.9476], ["H", "2i", 0.2502, 0.1341, -0.0098], ["H", "2i", 0.2882, 0.8726, 0.9766], ["H", "2i", 0.2761, 0.6579, 0.8544], ["H", "2i", 0.2888, 0.4881, 0.4925], ["H", "2i", 0.3799, 0.0788, 0.3825], ["H", "2i", 0.5147, 0.5786, 0.2835], ["H", "2i", 0.5158, 0.835, 0.2686], ["V", "2i", 0.0098, 0.3962, 0.2333], ["C", "2i", 0.0484, 0.0564, 0.7028], ["C", "2i", 0.0557, 0.9094, 0.7041], ["C", "2i", 0.0803, 0.8637, 0.1793], ["C", "2i", 0.1693, 0.0778, 0.0769], ["C", "2i", 0.1674, 0.116, 0.5829], ["C", "2i", 0.1801, 0.8226, 0.5863], ["C", "2i", 0.1891, 0.9315, 0.069], ["C", "2i", 0.2885, 0.0324, 0.4721], ["C", "2i", 0.2962, 0.599, 0.4845], ["C", "2i", 0.2991, 0.8836, 0.4709], ["C", "2i", 0.3869, 0.3593, 0.0643], ["C", "2i", 0.3874, 0.3231, 0.2207], ["C", "2i", 0.4213, 0.6506, 0.3677], ["C", "2i", 0.422, 0.7927, 0.3598], ["O", "2i", 0.0562, 0.4452, 0.7065], ["O", "2i", 0.1593, 0.6172, 0.8959], ["O", "2i", 0.2186, 0.3987, 0.0532], ["O", "2i", 0.2257, 0.3372, 0.3124], ["O", "2i", 0.4636, 0.7159, 0.7513], ["O", "2i", 0.4693, 0.6514, 0.0341]], "relaxed_in": "r²SCAN+rVV10", "starting_structure": "a measured one from the Crystallography Open Database"}, "ground_state": {"method": "r²SCAN+rVV10", "program": "dft", "energy_above_hull_meV_per_atom": 185, "magnetic_order": "ferromagnetic", "kind_of_order_is_decided_in_this_method": false}, "notes_on_the_results": {"notes": ["By Löwdin's projections, V's d orbitals hold 3.29 electrons, and dxy + dx²−y² − (dxz + dyz)/2 − dz² is −0.10, with z along the axis of Vzz. These counts move charge from anions to cations, so they compare only between sites with like neighbours, and to about 0.03 electron. A positive imbalance makes Vzz more positive, but uneven p orbitals, which aren't counted, often outweigh it.", "Where the asymmetry is near 1, Vzz's sign and axis say little.", "The remaining notes are on the crystal's structure and ground state.", "The magnetic order is undecided, since the lowest states are too close to rank with confidence.", "The gap depends on the order: in r²SCAN+rVV10 and on the same k-points, another state, with opposed spins and no net moment, has a gap that is 0.09 eV wider."]}, "run_times": {"this_property": ["r²SCAN+rVV10 single point with electric field gradients (66 atoms, 60 k-points, spin-polarised): 83 s on 16 vCPUs (AMD EPYC).", "r²SCAN+rVV10 single point (66 atoms, 60 k-points, spin-polarised): 1.9 min on 16 vCPUs (AMD EPYC).", "Together these used 53 vCPU-minutes."]}}